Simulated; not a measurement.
{"formula": "TiMoF6", "space_group": "C2/m", "property": "altermagnetism and spin splitting", "method": {"name": "r²SCAN+U (U = 1.4 eV on Ti and 2.7 eV on Mo)", "program": "dft", "known_error": "Its classing of a given order agreed with a second analysis for all 137 antiferromagnets in our tests, so it is as sure as the calculated order and structure."}, "notes": ["These values belong to the calculated collinear order, which may well not be the real one, and another order would have others.", "The remaining notes are on the crystal's structure and ground state.", "The gap in r²SCAN+U may be too narrow, but a U on Mo or W can also open a gap in a crystal that is really a metal.", "r²SCAN+U can choose the wrong magnetic order, or give one to a crystal that really has none.", "With a U, an order of the d orbitals can distort a crystal far more than it really does."], "caution": "The crystal's structure or ground state is in some doubt; see the notes after the results.", "values": {"is_altermagnet": false, "largest_spin_moment_within_a_sphere_μB": 1.73}, "structure": {"cell": {"a": 7.855, "b": 8.085, "c": 5.58, "beta": 134.69}, "sites": [["Ti", "2a", 0, 0, 0], ["Mo", "2b", 0, 0.5, 0], ["F", "4g", 0, 0.2465, 0], ["F", "4i", 0.1902, 0, 0.8986], ["F", "4i", 0.297, 0, 0.4927]], "relaxed_in": "r²SCAN+U (U = 1.4 eV on Ti and 2.7 eV on Mo)", "starting_structure": "a calculated one from the Open Quantum Materials Database"}, "ground_state": {"method": "r²SCAN+U", "program": "dft", "energy_above_hull_meV_per_atom": 15, "magnetic_order": "antiferromagnetic", "kind_of_order_is_decided_in_this_method": false}, "notes_on_the_results": {"notes": ["In the calculated order, spins are parallel out to 3.93 Å, and opposed in all of the Mo–Ti pairs at 3.97 Å and in all at 4.04 Å. The real crystal's pattern can be another.", "It isn't an altermagnet, since a translation takes one spin's atoms to the other's, which makes the two spins' bands the same at every k-point. None of the orders that were searched is one.", "The remaining notes are on the crystal's structure and ground state.", "The crystal's relaxation began in space group Fm-3m with 8 atoms in the primitive cell, and didn't keep that symmetry.", "The magnetic order is undecided, since the order that was lowest in rougher runs has no final run on this structure.", "The pattern of the opposed spins is in doubt, since the order that was lowest in rougher runs seems to lack a change of structure by which the ground state gained."]}}